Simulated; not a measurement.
{"formula": "Sr2GaOsO6", "space_group": "Fm-3m", "property": "relaxed structure and formation energy", "method": {"name": "r²SCAN", "program": "dft", "known_error": "On oxides and halides in our tests, it missed measured formation enthalpies by 0.07 eV per atom and volumes by 1% on average. Its competing phases and elements may have used any of our builds. Put on one zero, their energies agreed within 0.13 meV per atom in nine of ten, but about one magnetic run in fifty ended in another state."}, "notes": ["A learned potential took the relaxation's first steps, and DFT finished it. No distortion of lower symmetry was looked for, except any that an order of spins or orbitals brings, so the crystal may be unstable against one.", "The values with spin–orbit coupling rest on a further run, with no atom moved and the spins started along c. All the others leave it out.", "The hull is built from a list of measured and predicted phases of these elements, in the same method. Most of those were relaxed by a learned potential and then loosely by DFT, which in a few left the potential's cell as it was.", "In our tests the cohesive energies of 22 transition metals missed by 0.4 eV per atom on average, and a compound carries its elements' errors in proportion.", "The relaxed crystal is itself among the listed phases, one from the Materials Project.", "Its gap is called direct or indirect in the zone of the magnetic cell, which is twice as large as the crystal's primitive cell and folds its bands.", "The magnetic orders were compared without spin–orbit coupling, which is strong on Os, and can change which is lowest.", "r²SCAN can choose the wrong magnetic order, or give one to a crystal that really has none."], "caution": "Some of these results are doubtful; see the notes after them.", "values": {"formation_energy_eV_per_atom": -2.295, "energy_above_hull_meV_per_atom": 5, "cohesive_energy_eV_per_atom": 5.45, "band_gap_eV": 0.77, "gap_is_direct": false, "least_direct_gap_eV": 1.17, "density_g_per_cm3": 7.36, "volume_Å3_per_atom": 11.98, "magnetic_order": "antiferromagnetic", "kind_of_order_is_decided_in_this_method": true, "net_moment_μB_per_formula_unit": 0.0, "formation_energy_with_spin_orbit_eV_per_atom": -2.296, "band_gap_with_spin_orbit_eV": 0.8, "dimensions_of_bonding": 3, "is_polar": false, "nearest_neighbours_Å": {"Os–O": 1.95, "Ga–O": 1.96, "Sr–O": 2.77}, "neighbours": {"Sr": "12 O at 2.77 Å [SrO₁₂ cuboctahedron]", "Ga": "6 O at 1.96 Å [GaO₆ octahedron]", "Os": "6 O at 1.95 Å [OsO₆ octahedron]", "O": "1 Os at 1.95 Å, 1 Ga at 1.96 Å (Os–O–Ga 180°) and 4 Sr at 2.77 Å"}, "shortest_distances_of_other_pairs_Å": {"Sr–Ga": 3.39, "Sr–Os": 3.39, "Sr–Sr": 3.91, "Ga–Os": 3.91}, "lowest_mixture_of_other_formulas": [{"formula": "Sr2OsO5", "space_group": "C2/m", "share_of_atoms": 0.5, "formation_energy_eV_per_atom": -2.281, "structure_is_from": "our own calculations"}, {"formula": "SrGa2O4", "space_group": "P2_1/c", "share_of_atoms": 0.35, "formation_energy_eV_per_atom": -2.46, "structure_is_from": "the Materials Project"}, {"formula": "Sr2Os2O7", "space_group": "Imma", "share_of_atoms": 0.138, "formation_energy_eV_per_atom": -1.987, "structure_is_by_analogy": true}, {"formula": "Os", "share_of_atoms": 0.013}], "energy_above_that_mixture_meV_per_atom": -20}, "structure": {"cell": {"a": 7.825}, "sites": [["Sr", "8c", 0.25, 0.25, 0.25], ["Ga", "4a", 0, 0, 0], ["Os", "4b", 0.5, 0.5, 0.5], ["O", "24e", 0.2503, 0, 0]], "relaxed_in": "r²SCAN", "before_relaxation": {"source": "a calculated one from the Materials Project", "space_group": "Fm-3m", "cell": {"a": 7.924}, "sites": [["Sr", "8c", 0.25, 0.25, 0.25], ["Ga", "4a", 0, 0, 0], ["Os", "4b", 0.5, 0.5, 0.5], ["O", "24e", 0.2504, 0, 0]]}}, "notes_on_the_results": {"notes": ["Through its 12 O, Sr shares faces with 6 Sr, 4 Ga and 4 Os, and corners with 12 Sr. Through its 6 O, Ga shares faces with 8 Sr, and corners with 6 Os. Through its 6 O, Os shares faces with 8 Sr, and corners with 6 Ga.", "The formation energy is relative to fcc Sr (ferromagnetic in r²SCAN, unlike the real metal; the moments lower that metal by about 8 meV per Sr atom), α-Ga, hcp Os and O₂ molecules.", "The crystal lies 5 meV per atom above another structure of this formula, one from our own calculations in space group I4/m. That structure has a formation energy of −2.300 eV per atom and 12.0 Å³ per atom, and is listed with 10 atoms in its primitive cell. On its own mesh of k-points, that structure's gap is 1.0 eV in r²SCAN (a full calculation may find another magnetic order, and a gap that differs by about 1 eV).", "Without a U, the gap in r²SCAN of a compound with moments on an open d shell can be several times too narrow."]}, "run_times": {"relaxation_and_ground_state": ["The learned potential PET-MAD, first guess at the structure, which DFT may not use (10 atoms): 11 s on 4 vCPUs (Intel Xeon).", "r²SCAN single point, 9 runs: from 6 s (10 atoms, 6×6×6 k-mesh, light settings) to 24 s (20 atoms, 150 k-points, spin-polarised) on 4 vCPUs (Intel Xeon), summing to 2.1 min.", "r²SCAN relaxation (10 atoms, 6×6×6 k-mesh, spin-polarised, 5 steps): 15 s on 4 vCPUs (Intel Xeon).", "r²SCAN relaxation (20 atoms, 150 k-points, spin-polarised, 5 steps): 36 s on 16 vCPUs (Intel Xeon).", "r²SCAN single point with band energies, 2 runs (20 atoms, 150 k-points, spin-polarised): 13 s (bands at 19 k-points) and 19 s (bands at 80 k-points) on 16 vCPUs (Intel Xeon).", "r²SCAN single point with band energies (20 atoms, 64 k-points, bands at 12 k-points, spin-polarised): 20 s on 4 vCPUs (Intel Xeon).", "r²SCAN+SOC single point with band energies (20 atoms, 64 k-points, bands at 12 k-points): 27 s on 16 vCPUs (Intel Xeon).", "Together these used 37 vCPU-minutes."]}}